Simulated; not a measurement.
{"fragment": "SiHCl3", "formula": "SiHCl3", "covered_by": "Si*, 18 in the cell, or 16.1 a nm²", "face": "CoSi₂(111)", "about": "Part of a network of reactions for the thermal atomic layer deposition of CoSi2 on itself. The slab was cut from the crystal at rev-vdW-DF2's lattice (a = 5.349 Å), and is 10.7 Å thick, with its lowest 50% of atoms held and Si outermost. In rev-vdW-DF2 it had the lowest surface energy of 18 endings of 9 low-index faces that aren't polar, each in its smallest cell, at chemical potentials midway between those of the film's equilibria with its two neighbouring solids. In rev-vdW-DF2's tests of this slab with Cl, CO and an adatom, a finer k-mesh than the energies' moved an energy of adsorption by up to 0.02 eV (1.6%), a wider cell (where the site was the same) by 0.01 eV (1.2%), and more held layers by 0.09 eV (7.5%), where the percentages are of those energies' mean size.", "method": "Plane-wave PAW DFT in our DFT code. rev-vdW-DF2 made the structures and vibrations, from starts that learned potentials proposed, and r²SCAN+rVV10, optB88-vdW and RPBE are single points on those structures. optB88-vdW is close kin to rev-vdW-DF2, so their agreement shows little. RPBE has no dispersion, so it binds large fragments too weakly, to the slab and to each other. A star marks what is adsorbed. Energies are electronic, with no zero-point energy unless they say so. PET-MAD ran with D3 dispersion. The slab is Co36Si72, with its lowest 54 atoms held, in a cell of 1.12 nm² by 32.5 Å, with a dipole correction. Its k-mesh is 2×2 shifted for structures and 3×3 shifted for energies, which are extrapolated from a Gaussian smearing of 0.2 eV. Each energy had a search for lower electronic states. rev-vdW-DF2's also tested for a magnet, and the other methods have spin only where it found one. In a bond or a structure the slab's atoms are marked (s) and the layer's (l), and z is from the slab's highest atom under the layer alone. Atoms count as bonded within 1.22 times the sum of their covalent radii plus 0.1 Å, and hollows of different stacking aren't told apart. Wavenumbers are with the slab held still, so by the reduced mass the stretch of a bond to one of its atoms is too low, by up to about half where that atom is much the lighter. The layer is held still too, so the stretch of a heavy atom's bond to one of its light atoms can be several times too low. The layer serves as the surface. Its atoms stay near their places in the lowest arrangement found in which all touch the slab, and none of the slab's moves by over about 1.8 Å. Each energy is taken against that layer alone. Whatever the equation names is added to the whole layer. Whether such a layer would form, or last at a process's temperature, isn't tested here.", "the_layer_alone_in_rev-vdW-DF2": {"copies_by_their_bonds": {"Si to 1 Si": 9, "Si to 1 Co and 3 Si": 9}, "contacts_of_bonding_length_between_copies": {"Si–Si": 27}}, "known_errors": ["Against 9 binding energies of H, O and small molecules on Ru, Rh and Ir, derived from measurements, the mean absolute error was 0.33 eV (29% of the mean size) in rev-vdW-DF2, 0.49 (43%) in r²SCAN+rVV10, 0.33 (29%) in optB88-vdW and 0.29 (25%) in RPBE. In rev-vdW-DF2, all of them were too strong. RPBE's error is mostly that of NH₃ and two alkanes, which it binds too weakly or not at all. In rev-vdW-DF2, 7 differences between them of over 0.2 eV (0.61 on average) were 25% off, and 100% had the right sign. So rev-vdW-DF2 missed our pass mark (0.2 eV and 25%, with differences under 50% off and 85% right in sign). Trends between faces are barely tested. No measured case had a halogen, a precursor or a large ligand, or was on Mo or a compound.", "That check is of clean faces. Among spectators only two values were checked, water's binding among O on Ru and CO's barrier to burning among O on Rh (with 0.44 of a layer, against the measured 0.5), and the mean absolute error was 0.18 eV (20% of the mean size) in rev-vdW-DF2, 0.33 (37%) in r²SCAN+rVV10, 0.18 (21%) in optB88-vdW and 0.27 (30%) in RPBE. These are too few for a pass.", "A lower arrangement may exist. A fragment that is no step's reactant has seldom had such a start.", "Of 161 random states and tops on covered faces, a search twice as long from another seed found one lower by over 0.1 eV for 29 (18%), by 1.12 eV at most, and only a higher one for 25. It found one for 1 of the 2 that had none.", "In 14 random cases with no spin in the narrower cells, VASP's r²SCAN+rVV10 gave the saddles' heights over their two ends within 0.008 eV of this program's on average (1.0% of their mean size), and 0.04 eV at worst."], "search": "The learned potential PET-MAD relaxed 112 starts, and then 64 changes to the lowest. The starts brought the free molecule down onto the layer, so a lower form may lie behind a barrier. Another learned potential relaxed the lowest again, with more starts. DFT relaxed 5 of the proposed structures.", "reaction": "SiHCl3(g) → SiHCl3*", "its_energy_eV": {"covered": {"rev-vdW-DF2": -0.36, "r²SCAN+rVV10": -0.37, "optB88-vdW": -0.46, "RPBE": 0.21, "range": "0.67 eV, 191% of their mean size (0.10 eV without RPBE)", "signs": "differ, but only by RPBE's"}, "clean": {"rev-vdW-DF2": -0.39, "r²SCAN+rVV10": -0.41, "optB88-vdW": -0.5, "RPBE": 0.22}}, "rise_from_the_clean_face_eV": {"rev-vdW-DF2": 0.03, "r²SCAN+rVV10": 0.03, "optB88-vdW": 0.03, "RPBE": -0.01, "range": "0.04 eV, of values near zero (0.00 eV without RPBE)", "signs": "too near zero to tell"}, "in_rev-vdW-DF2": {"bonded": "no bond to the slab", "bonded_on_the_clean_face": "no bond to the slab", "bonds_to_the_slab_Å": "none, and the nearest contact is 3.83 Å", "own_bonds_Å": {"Cl1–Si2": 2.05, "Si2–H3": 1.48, "Si2–Cl4": 2.05, "Si2–Cl5": 2.05}, "bader_charge_e": -0.04, "bader_charges_e": {"Cl1": -0.74, "Si2": 2.8, "H3": -0.61, "Cl4": -0.74, "Cl5": -0.74}, "work_function_eV": {"the_layer_alone": 5.13, "with_it": 4.78}, "wavenumbers_cm-1": "10 16 18 39 43 43 163 163 232 465 562 562 766 767 2233", "structure_Å": "Cl1 0.00 0.00 5.90; Si2 1.69 -0.93 6.58; H3 1.70 -0.93 8.05; Cl4 1.74 -2.86 5.90; Cl5 3.34 0.07 5.90"}, "run_times": ["a search for a fragment's layers with the learned potential PET-MAD (134 atoms): 4,875 s on 16 vCPUs (AMD EPYC).", "anneals by molecular dynamics, and relaxations with a learned potential, and not DFT (126 atoms): 145 s on one shared H100.", "relaxations with a learned potential, and not DFT, 2 runs (126 to 131 atoms): 2 to 7 s each on one shared H100.", "rev-vdW-DF2 relaxation of a slab in our DFT code, 7 runs (126 to 131 atoms): 55 to 690 s each on 16 vCPUs (AMD EPYC, Intel Xeon).", "rev-vdW-DF2 single point on a slab in our DFT code, with a search for lower electronic states, 4 runs (126 to 131 atoms): 41 to 783 s each on 16 vCPUs (AMD EPYC, Intel Xeon).", "a search for a fragment's poses with the learned potential PET-MAD (131 atoms): 709 s on 16 vCPUs (AMD EPYC).", "r²SCAN+rVV10 single point on a slab in our DFT code, with a search for lower electronic states, 2 runs (126 to 131 atoms): 258 to 825 s each on 16 vCPUs (AMD EPYC, Intel Xeon).", "optB88-vdW single point on a slab in our DFT code, with a search for lower electronic states, 2 runs (126 to 131 atoms): 83 to 100 s each on 16 vCPUs (AMD EPYC).", "RPBE single point on a slab in our DFT code, with a search for lower electronic states, 2 runs (126 to 131 atoms): 68 to 112 s each on 16 vCPUs (AMD EPYC, Intel Xeon).", "rev-vdW-DF2 force constants of an adsorbate by finite differences in our DFT code (131 atoms): 741 s on 16 vCPUs (AMD EPYC)."]}